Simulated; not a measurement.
{"formula": "CuMn2(PO4)2", "space_group": "P-1", "property": "phonon spectrum", "method": {"name": "harmonic phonons by finite displacements in r²SCAN+U", "program": "The DFT code for the forces and phonopy 4.13 for the interpolation, with our own scripts for the force constants and sums", "known_error": "In our tests of r²SCAN on magnetic insulators, mostly with a U, the highest optical frequency at Γ, without any longitudinal shift, was typically 1% from the measured one and at worst 35% (17 crystals), and the entropy, which lacks the spins' part, up to 22% too low (4)."}, "notes": ["The force constants are from frozen waves at 8 distinct wavevectors, on a superlattice that is at least 9 Å across.", "The LO–TO splitting is from Born charges and ε∞ found by perturbation theory with PBEsol+U, on the crystal as relaxed in PBEsol+U, with a U of 7 eV on Cu and 3.9 eV on Mn, so the longitudinal modes and the highest frequency are less sure than the rest.", "The optical frequencies at Γ are without the shift of the longitudinal modes.", "On a superlattice under 10 Å across the displacements may be off by 5% or more, since it has few of the long waves on which they rest.", "The sums over the modes are given whether or not the crystal survives to each temperature, and leave out anharmonicity, thermal expansion and the spins' part.", "The forces are those of its calculated ferrimagnetic order at 0 K.", "An instability between the calculated wavevectors could be missed, as could a weak one to a uniform strain.", "The Debye temperature is that of a Debye spectrum with the same mean frequency, and can lie far from the usual one, which rests on the sound waves.", "The dispersion's lines are in the reciprocal axes of the conventional cell, and run from Γ up to the wave that doubles the primitive cell. A point with * is interpolated, which is least sure for the lowest branches, and can make a real mode imaginary. At ζ = 0 the longitudinal modes have their shift for that direction. On a superlattice under 10 Å across, a low mode with * can be off by half or more, as one was in our test of HfVGe.", "Wavevectors q are in the reciprocal axes of the conventional cell.", "The remaining notes are on the crystal's structure and ground state.", "r²SCAN+U can choose the wrong magnetic order, or give one to a crystal that really has none."], "caution": "The crystal's structure or ground state is in some doubt; see the notes after the results.", "values": {"has_imaginary_modes": false, "highest_frequency_cm-1": 1155, "optical_frequencies_at_gamma_cm-1": [107, 124, 125, 155, 159, 183, 188, 195, 203, 236, 245, 251, 256, 265, 304, 339, 385, 387, 399, 409, 470, 515, 543, 556, 598, 602, 615, 616, 932, 934, 950, 952, 986, 1035, 1082, 1088], "highest_longitudinal_frequency_at_gamma_cm-1": 1143, "frequencies_at_zone_boundary_cm-1": {"q = (0, 0, 1/2)": [52, 70, 95, 103, 113, 131, 166, 180, 196, 200, 213, 213, 228, 239, 241, 246, 263, 310, 339, 375, 377, 397, 424, 491, 511, 543, 547, 598, 615, 619, 630, 930, 936, 948, 960, 1038, 1046, 1090, 1095], "q = (1/2, 1/2, 1/2)": [63, 113, 114, 125, 127, 157, 159, 170, 176, 187, 205, 209, 227, 227, 236, 242, 295, 325, 329, 335, 384, 402, 427, 497, 511, 537, 558, 586, 606, 621, 639, 934, 935, 972, 982, 1007, 1051, 1091, 1093], "q = (1/2, 0, 0)": [68, 81, 95, 100, 114, 143, 152, 170, 185, 198, 199, 214, 223, 239, 241, 245, 290, 327, 329, 329, 394, 412, 426, 490, 514, 556, 556, 593, 602, 616, 633, 933, 936, 959, 990, 1020, 1024, 1099, 1105], "q = (0, 1/2, 0)": [72, 94, 100, 117, 120, 139, 159, 173, 174, 185, 193, 218, 221, 236, 244, 266, 288, 311, 335, 368, 389, 402, 408, 480, 512, 540, 560, 587, 614, 620, 632, 932, 935, 948, 956, 996, 1030, 1080, 1155], "q = (1/2, 0, 1/2)": [74, 101, 102, 120, 132, 146, 166, 170, 188, 190, 207, 210, 220, 220, 236, 251, 281, 312, 329, 342, 391, 402, 434, 502, 505, 539, 554, 599, 615, 620, 627, 933, 937, 954, 996, 1018, 1029, 1100, 1102], "q = (1/2, 1/2, 0)": [79, 82, 106, 112, 138, 139, 149, 165, 176, 178, 200, 210, 227, 228, 242, 265, 289, 321, 340, 343, 384, 390, 431, 500, 504, 538, 558, 595, 609, 626, 629, 931, 932, 973, 992, 1013, 1033, 1093, 1096], "q = (0, 1/2, 1/2)": [79, 101, 121, 122, 128, 153, 157, 170, 185, 190, 215, 216, 221, 230, 244, 253, 283, 312, 329, 357, 390, 400, 410, 484, 504, 550, 552, 596, 600, 624, 636, 932, 935, 950, 951, 995, 1020, 1106, 1139]}, "dispersion_cm-1": {"(ζ, 0, 0)": {"ζ = 0": [0, 0, 0, 107, 124, 125, 156, 159, 183, 193, 195, 204, 244, 245, 254, 256, 271, 304, 372, 385, 387, 404, 409, 470, 515, 555, 556, 598, 602, 616, 624, 934, 934, 950, 984, 1013, 1035, 1082, 1113], "ζ = 1/4*": [48, 57, 96, 111, 121, 139, 144, 152, 164, 195, 201, 223, 225, 240, 252, 256, 274, 312, 351, 360, 391, 410, 416, 480, 516, 554, 558, 599, 604, 615, 626, 933, 937, 954, 987, 1013, 1035, 1087, 1111], "ζ = 1/2": [68, 81, 95, 100, 114, 143, 152, 170, 185, 198, 199, 214, 223, 239, 241, 245, 290, 327, 329, 329, 394, 412, 426, 490, 514, 556, 556, 593, 602, 616, 633, 933, 936, 959, 990, 1020, 1024, 1099, 1105]}, "(0, ζ, 0)": {"ζ = 0": [0, 0, 0, 107, 124, 125, 155, 159, 183, 188, 195, 216, 245, 249, 256, 257, 266, 304, 351, 387, 394, 400, 409, 470, 516, 552, 556, 598, 611, 616, 629, 934, 934, 950, 953, 987, 1035, 1082, 1142], "ζ = 1/4*": [49, 54, 90, 111, 128, 134, 145, 157, 182, 189, 193, 223, 232, 240, 249, 263, 277, 308, 344, 379, 390, 401, 410, 475, 514, 545, 559, 591, 613, 618, 631, 932, 935, 949, 955, 990, 1034, 1081, 1148], "ζ = 1/2": [72, 94, 100, 117, 120, 139, 159, 173, 174, 185, 193, 218, 221, 236, 244, 266, 288, 311, 335, 368, 389, 402, 408, 480, 512, 540, 560, 587, 614, 620, 632, 932, 935, 948, 956, 996, 1030, 1080, 1155]}, "(0, 0, ζ)": {"ζ = 0": [0, 0, 0, 107, 125, 126, 159, 163, 183, 188, 195, 205, 237, 245, 256, 258, 304, 305, 349, 385, 387, 399, 409, 470, 523, 544, 556, 598, 611, 616, 625, 932, 934, 950, 955, 1035, 1051, 1082, 1099], "ζ = 1/4*": [33, 42, 79, 106, 118, 123, 165, 179, 181, 193, 197, 209, 231, 246, 249, 255, 284, 313, 342, 379, 381, 397, 419, 480, 519, 542, 553, 598, 613, 618, 627, 931, 935, 948, 958, 1036, 1048, 1086, 1098], "ζ = 1/2": [52, 70, 95, 103, 113, 131, 166, 180, 196, 200, 213, 213, 228, 239, 241, 246, 263, 310, 339, 375, 377, 397, 424, 491, 511, 543, 547, 598, 615, 619, 630, 930, 936, 948, 960, 1038, 1046, 1090, 1095]}}, "density_of_states": {"bin_width_cm-1": 100, "percent_of_modes": [6, 21, 17, 11, 7, 10, 8, 0, 0, 11, 7, 2]}, "mean_frequency_cm-1": 456, "mean_frequency_by_element_cm-1": {"Cu": 208, "Mn": 189, "P": 633, "O": 510}, "debye_temperature_of_the_mean_frequency_K": 876, "widest_gap_cm-1": 286, "branch_groups": [{"branches": 23, "range_cm-1": [0, 434], "kinetic_energy_percent": {"O": 52, "Mn": 26, "Cu": 12}}, {"branches": 2, "range_cm-1": [470, 523], "kinetic_energy_percent": {"O": 89}}, {"branches": 2, "range_cm-1": [536, 562], "kinetic_energy_percent": {"O": 75, "P": 23}}, {"branches": 4, "range_cm-1": [586, 644], "kinetic_energy_percent": {"O": 81, "P": 16}}, {"branches": 2, "range_cm-1": [930, 940], "kinetic_energy_percent": {"O": 94}}, {"branches": 4, "range_cm-1": [947, 1066], "kinetic_energy_percent": {"O": 61, "P": 39}}, {"branches": 2, "range_cm-1": [1079, 1155], "kinetic_energy_percent": {"O": 58, "P": 42}}], "zero_point_energy_meV_per_atom": 84.9, "vibrational_free_energy_meV_per_atom": {"50 K": 85, "100 K": 83, "200 K": 75, "298 K": 60, "600 K": -18, "1000 K": -174}, "vibrational_entropy_J_per_K_mol_atoms": {"50 K": 1.1, "100 K": 4.4, "200 K": 11.5, "298 K": 17.6, "600 K": 31.3, "1000 K": 43.0}, "isochoric_heat_capacity_J_per_K_mol_atoms": {"50 K": 2.6, "100 K": 7.3, "200 K": 13.3, "298 K": 16.9, "600 K": 21.9, "1000 K": 23.7}, "isochoric_specific_heat_at_298_K_J_per_g_K": 0.606, "mean_on_site_force_constant_N_per_m": {"Cu": 220, "Mn": 144, "P": 977, "O": 334}, "rms_displacement_along_one_axis_at_298_K_Å": {"Cu": 0.086, "Mn": 0.091, "P": 0.074, "O": 0.096}, "rms_displacement_along_one_axis_at_0_K_Å": {"Cu": 0.042, "Mn": 0.045, "P": 0.041, "O": 0.058}, "rms_displacement_by_axis_at_298_K_Å": {"Cu": {"a": 0.073, "b": 0.084, "c": 0.098}, "Mn": {"a": 0.104, "b": 0.089, "c": 0.083}, "P": {"a": 0.074, "b": 0.076, "c": 0.074}, "O": {"a": 0.097, "b": 0.095, "c": 0.098}}}, "structure": {"cell": {"a": 4.818, "b": 5.439, "c": 6.585, "alpha": 72.63, "beta": 86.68, "gamma": 69.2}, "sites": [["Cu", "1a", 0, 0, 0], ["Mn", "2i", 0.2891, 0.2633, 0.3064], ["P", "2i", 0.3663, 0.3369, 0.7805], ["O", "2i", 0.1721, 0.6328, 0.6696], ["O", "2i", 0.235, 0.2222, -0.0057], ["O", "2i", 0.3217, 0.6637, 0.1668], ["O", "2i", 0.3936, 0.1478, 0.6409]], "relaxed_in": "r²SCAN+U (U = 1.7 eV on Mn)", "starting_structure": "a calculated one from the Open Quantum Materials Database"}, "ground_state": {"method": "r²SCAN+U", "program": "dft", "energy_above_hull_meV_per_atom": 0, "magnetic_order": "ferrimagnetic"}, "notes_on_the_results": {"notes": ["The zone's boundary is listed only where a wave doubles the cell. The softest mode there has 34% of its kinetic energy on Mn, 30% on O, 21% on Cu and 15% on P.", "The remaining notes are on the crystal's structure and ground state.", "The crystal has moments on Cu, which has no U, and in our tests on such compounds the gap in r²SCAN+U was typically a third of HSE06's."]}, "run_times": {"this_property": ["r²SCAN+U single point, 190 runs (spin-polarised): from 18 s (13 atoms, 192 k-points) to 2.1 min (26 atoms, 96 k-points) on 16 vCPUs (AMD EPYC), summing to 2.1 h.", "PBEsol+U single point, 4 runs (13 atoms, spin-polarised): from 8 s (40 k-points, light settings) to 19 s (75 k-points) on 4 vCPUs (AMD EPYC), summing to 56 s.", "PBEsol+U single point (13 atoms, 280 k-points, spin-polarised): 14 s on 16 vCPUs (AMD EPYC).", "PBEsol+U search for the lowest filling of the orbitals, 2 runs (13 atoms, 18 k-points, spin-polarised, light settings): 8 to 9 s each on 4 vCPUs (AMD EPYC).", "PBEsol+U relaxation (13 atoms, 75 k-points, spin-polarised, 6 steps): 16 s on 16 vCPUs (AMD EPYC).", "PBEsol+U single point with band energies, 3 runs (13 atoms, 280 k-points, spin-polarised): from 15 s (bands at 30 k-points) to 22 s (bands at 241 k-points) on 16 vCPUs (AMD EPYC), summing to 53 s.", "PBEsol+U DFPT permittivity and Born charges with their ground state (13 atoms, 160 k-points, further k-points of its own for the field's response, spin-polarised): 6 s on one H100 GPU.", "phonopy, phonon spectrum and thermal properties from given force constants (13 atoms): 8 s on 4 vCPUs (AMD EPYC).", "phonopy, phonon density of states from given force constants (13 atoms): 5 s on 4 vCPUs (AMD EPYC).", "phonopy, phonon dispersion from given force constants (13 atoms): 2 s on 4 vCPUs (AMD EPYC).", "Together these used 33 vCPU-hours and 6 s of an H100."]}}